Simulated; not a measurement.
{"formula": "CoC4O4·6H2O", "space_group": "P2_1/c", "property": "refractive index and optical absorption", "method": {"name": "r²SCAN+U+rVV10 by independent particles, moved to HSE06's gap, without excitons, local fields, phonons or spin–orbit coupling", "program": "dft", "known_error": "We have no test on magnets, and in our tests on 54 other crystals with direct gaps over 1.2 eV, it missed the refractive index measured below the gap by 3% on average."}, "notes": ["In a magnet one shift for all transitions is crude, and those within an ion's own shell, which colour many such crystals, are missing. Local fields would lower the index and the absorption most for light polarised perpendicular to its chains.", "The onsets share the error of HSE06's gap. In our tests on 44 magnetic insulators of 3d metals, HSE06 missed the measured gap, mostly an edge of absorption, by 0.7 eV on average, and was usually too wide.", "Coordinates of k are in the reciprocal axes of the conventional cell.", "The remaining notes are on the crystal's structure and ground state.", "In our tests on oxides, the gap in r²SCAN with a U missed measured ones by 0.5 eV on average, and was about as often too wide as too narrow.", "r²SCAN+U+rVV10 can choose the wrong magnetic order, or give one to a crystal that really has none."], "caution": "Some of these results are doubtful; see the notes after them.", "structure": {"cell": {"a": 8.939, "b": 10.305, "c": 4.987, "beta": 95.78}, "sites": [["Co", "2a", 0, 0, 0], ["H", "4e", 0.0048, 0.2456, 0.8156], ["H", "4e", 0.1457, 0.5685, 0.0805], ["H", "4e", 0.1656, 0.1801, 0.8772], ["H", "4e", 0.2237, 0.6359, 0.343], ["H", "4e", 0.3765, 0.7254, 0.6752], ["H", "4e", 0.4865, 0.6655, 0.4808], ["C", "4e", 0.3137, 0.0562, 0.2507], ["C", "4e", 0.4436, 0.0166, 0.4317], ["O", "4e", 0.0619, 0.1656, 0.7979], ["O", "4e", 0.1243, 0.6117, 0.2491], ["O", "4e", 0.1879, 0.0066, 0.2895], ["O", "4e", 0.3351, 0.1354, 0.0677], ["O", "4e", 0.3813, 0.6936, 0.4913]], "relaxed_in": "r²SCAN+U+rVV10 (U = 2.3 eV on Co)", "starting_structure": "a calculated one from the Open Quantum Materials Database"}, "values": {"refractive_index_at_long_wavelengths": 1.64, "electronic_permittivity": 2.7, "refractive_index_at_589_nm": 1.67, "refractive_index_at_589_nm_by_polarisation": {"along b": 1.57, "at 25° from c": 1.6, "at 31° from a": 1.82}, "birefringence_at_long_wavelengths": 0.221, "birefringence_at_589_nm": 0.247, "abbe_number": 32, "onset_of_direct_absorption_at_1_per_μm_eV": 3.99, "onset_above_band_gap_eV": 0.13, "onset_of_direct_absorption_at_10_per_μm_eV": 5.28, "direct_absorption_at_589_nm_per_μm": 0, "efficiency_of_an_ideal_solar_cell_0.5_μm_thick_by_direct_absorption_percent": 0.0}, "ground_state": {"method": "r²SCAN+U+rVV10", "program": "dft", "energy_above_hull_meV_per_atom": 121, "magnetic_order": "ferromagnetic", "kind_of_order_is_decided_in_this_method": false}, "notes_on_the_results": {"notes": ["Every transition is moved up by 0.89 eV, which makes the least direct gap 3.89 eV, as in HSE06. The band gap in HSE06 is 3.86 eV, and without phonons nothing is absorbed between the two.", "The transition across r²SCAN+U+rVV10's least direct gap, at the zone-boundary point k = (0.5, 0, 0), is weak: its Kane energy 2|p|²/m is 0.04 eV, as a mean over polarisations. That is summed over the 2 transitions within about 0.03 eV of the lowest. The first transition at that point whose mean Kane energy is 1 eV or more lies 1.36 eV higher.", "Some polarisation reaches 1 per μm at 3.97 eV, but from 4.41 to 4.62 eV none does, and only at 5.38 eV do they all. The first polarisation lies at 21° from a and the last along b, 90° apart. In between, the strongest absorption falls back to 0.53 per μm, at 4.46 eV.", "Up to 11 eV, the mean ε₂, smoothed by 0.1 eV, has 5 peaks, of which the lowest in energy and the most prominent are 0.34 at 4.2 eV, 3.1 at 5.5 eV, 1.4 at 6.9 eV and 2.2 at 7.7 eV.", "A weaker band lies below the main absorption, and the onset at 1 per μm may be either's.", "The remaining notes are on the crystal's structure and ground state.", "The magnetic order is undecided, since the lowest states are too close to rank with confidence."]}, "run_times": {"this_property": ["HSE06 single point with band energies (54 atoms, 20 k-points, bands at 7 k-points, spin-polarised): 1.9 min on 16 vCPUs (Intel Xeon).", "r²SCAN+U+rVV10 single point with independent-particle optics (54 atoms, 96 k-points, 48-point k-mesh for the optics, 237 bands, k·p interpolation between the k-points, spin-polarised): 1.9 min on 16 vCPUs (Intel Xeon).", "r²SCAN+U+rVV10 single point with independent-particle optics (54 atoms, 96 k-points, 1 k-point for the optics, 83 empty bands, spin-polarised): 2.6 min on 16 vCPUs (Intel Xeon).", "Together these used 1.7 vCPU-hours."]}}